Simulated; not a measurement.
{"formula": "WMo2Cr", "space_group": "P4/mmm", "property": "relaxed structure and formation energy", "method": {"name": "r²SCAN", "program": "dft", "known_error": "On magnetic metals in our tests, it missed measured formation enthalpies by 0.08 eV per atom and volumes by 2% on average. Its competing phases and elements may have used any of our builds. Put on one zero, their energies agreed within 0.13 meV per atom in nine of ten, but about one magnetic run in fifty ended in another state."}, "notes": ["A learned potential took the relaxation's first steps, and DFT finished it. No distortion of lower symmetry was looked for, except any that an order of spins or orbitals brings, so the crystal may be unstable against one.", "The values with spin–orbit coupling rest on a further run, with no atom moved and the spins started along c. All the others leave it out.", "The hull is built from a list of measured and predicted phases of these elements, in the same method. Most of those were relaxed by a learned potential and then loosely by DFT, which in a few left the potential's cell as it was.", "In our tests the cohesive energies of 22 transition metals missed by 0.4 eV per atom on average, and a compound carries its elements' errors in proportion.", "The states at the Fermi level are averaged over about 0.1 eV.", "The formation energy is relative to bcc W, bcc Mo and antiferromagnetic bcc Cr.", "Our list of phases has no other structure of this formula, so none was compared.", "r²SCAN puts the magnetic metals Cr, Fe and Co too low in energy beside many of their compounds, so one that has been made can seem unstable, most of all where that element is among its competing phases. In our tests, the formation energies of CoSb, Co₂P, Zr₂Co, HfCo₂, FeGe, FeSi and Cr₃Si lay about 0.1 to 0.2 eV per atom above measured ones, but those of Pt's alloys with Cr or Fe (CrPt₃, FePt, FePt₃ and Fe₃Pt) lay about as far below.", "r²SCAN can give a metal moments that are too large, or that the real one lacks, and can choose the wrong order."], "structure": {"cell": {"a": 3.096, "c": 6.171}, "sites": [["W", "1a", 0, 0, 0], ["Mo", "2h", 0.5, 0.5, 0.2581], ["Cr", "1b", 0, 0, 0.5]], "relaxed_in": "r²SCAN", "before_relaxation": {"source": "a calculated one from the Alexandria database", "space_group": "P4/mmm", "cell": {"a": 3.108, "c": 6.204}, "sites": [["W", "1a", 0, 0, 0], ["Mo", "2h", 0.5, 0.5, 0.2598], ["Cr", "1b", 0, 0, 0.5]]}}, "values": {"formation_energy_eV_per_atom": 0.125, "energy_above_hull_meV_per_atom": 128, "cohesive_energy_eV_per_atom": 5.55, "band_gap_eV": 0.0, "states_at_fermi_level_per_eV_per_atom": 0.46, "unenhanced_sommerfeld_coefficient_mJ_per_K2_per_mol_of_atoms": 1.09, "density_g_per_cm3": 12.0, "volume_Å3_per_atom": 14.79, "magnetic_order": "ferromagnetic", "kind_of_order_is_decided_in_this_method": true, "net_moment_μB_per_formula_unit": 0.25, "formation_energy_with_spin_orbit_eV_per_atom": 0.129, "band_gap_with_spin_orbit_eV": 0.0, "states_at_fermi_level_with_spin_orbit_per_eV_per_atom": 0.46, "dimensions_of_bonding": 3, "is_polar": false, "nearest_neighbours_Å": {"Mo–Cr": 2.65, "W–Mo": 2.71}, "neighbours": {"W": "8 Mo at 2.71 Å, 2 Cr at 3.09 Å and 4 W at 3.10 Å", "Mo": "4 Cr at 2.65 Å, 4 W at 2.71 Å and 6 Mo (1 at 2.99, 4 at 3.10 and 1 at 3.19 Å)", "Cr": "8 Mo at 2.65 Å, 2 W at 3.09 Å and 4 Cr at 3.10 Å"}, "lowest_mixture_of_other_formulas": [{"formula": "WMo", "space_group": "Pm-3m", "share_of_atoms": 0.5, "formation_energy_eV_per_atom": -0.008, "structure_is_from": "OQMD"}, {"formula": "Cr", "share_of_atoms": 0.25}, {"formula": "Mo", "share_of_atoms": 0.25}], "energy_above_that_mixture_meV_per_atom": 128}, "run_times": {"relaxation_and_ground_state": ["The learned potential PET-OMat, first guess at the structure, which DFT may not use (4 atoms): 12 s on 4 vCPUs (AMD EPYC).", "r²SCAN single point, 13 runs: from 7 s (4 atoms, 144 k-points, spin-polarised) to 32 s (8 atoms, 256 k-points, spin-polarised, light settings) on 4 vCPUs (Intel Xeon), summing to 3.7 min.", "r²SCAN relaxation, 3 runs (4 atoms): from 14 s (576 k-points, 5 steps) to 39 s (512 k-points, spin-polarised, 8 steps) on 4 vCPUs (Intel Xeon), summing to 78 s.", "r²SCAN relaxation, 3 runs (4 atoms, 3,584 k-points, 6 steps): from 17 s to 30 s (spin-polarised) on 16 vCPUs (Intel Xeon), summing to 69 s.", "r²SCAN single point, 9 runs (spin-polarised, light settings): from 15 s (4 atoms, 486 k-points) to 4.0 min (8 atoms, 256 k-points) on 4 vCPUs (Intel Xeon), summing to 12 min.", "r²SCAN single point (16 atoms, 216 k-points, spin-polarised, light settings): 2.3 min on 16 vCPUs (Intel Xeon).", "r²SCAN single point with band energies (4 atoms, 3,584 k-points, bands at 325 k-points, spin-polarised): 20 s on 16 vCPUs (Intel Xeon).", "r²SCAN single point with density of states (4 atoms, 2,744 k-points, spin-polarised): 18 s on 16 vCPUs (Intel Xeon).", "r²SCAN+SOC single point with density of states (4 atoms, 2,744 k-points): 53 s on 16 vCPUs (Intel Xeon).", "Together these used 2.5 vCPU-hours."]}}